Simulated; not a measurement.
{"formula": "C4H8N10O6", "space_group": "P-1", "property": "refractive index and optical absorption", "method": {"name": "r²SCAN+rVV10 by independent particles, moved to HSE06's gap, without excitons, local fields, phonons or spin–orbit coupling", "program": "dft", "known_error": "In our tests on three crystals of molecules or rare-gas atoms the refractive index was 6 to 9% too high, partly because their relaxed cells are denser than the measured ones."}, "notes": ["Local fields, which are strong in a molecule or a molecular ion, would lower the index most along its bonds, and can halve the birefringence, though they hardly changed a carbonate's.", "The onsets rest on HSE06's gap, which is too narrow in such crystals, and leave out excitons, which lower a real edge and so take back much of that error, or reverse it. In our two tests, that gap lay 0.3 and 0.4 eV above the measured edge of absorption.", "Coordinates of k are in the reciprocal axes of the conventional cell.", "The remaining notes are on the crystal's structure and ground state.", "In a crystal of molecules, the gap in r²SCAN+rVV10 was typically 35 to 45% narrower than by G₀W₀ in our tests."], "values": {"refractive_index_at_long_wavelengths": 1.83, "electronic_permittivity": 3.35, "refractive_index_at_589_nm": 1.9, "refractive_index_at_589_nm_by_polarisation": {"at 27° from b": 1.66, "at 32° from a": 1.97, "at 20° from c": 2.06}, "birefringence_at_long_wavelengths": 0.368, "birefringence_at_589_nm": 0.407, "abbe_number": 13, "onset_of_direct_absorption_at_1_per_μm_eV": 3.35, "onset_above_band_gap_eV": 0.11, "onset_of_direct_absorption_at_10_per_μm_eV": 3.65, "direct_absorption_at_589_nm_per_μm": 0, "efficiency_of_an_ideal_solar_cell_0.5_μm_thick_by_direct_absorption_percent": 1.7}, "structure": {"cell": {"a": 7.334, "b": 8.425, "c": 9.801, "alpha": 72.76, "beta": 82.6, "gamma": 66.69}, "sites": [["C", "2i", 0.0195, 0.1595, 0.2238], ["C", "2i", 0.0386, 0.812, 0.6348], ["C", "2i", 0.0701, 0.7195, 0.9073], ["C", "2i", 0.2228, 0.5431, 0.9358], ["H", "2i", 0.2103, 0.6077, 0.3638], ["H", "2i", 0.2827, 0.4951, 0.233], ["H", "2i", 0.2809, 0.1187, 0.7051], ["H", "2i", 0.3432, 0.384, 0.4023], ["H", "2i", 0.4481, 0.5267, 0.3127], ["H", "2i", 0.4414, 0.1479, 0.7966], ["H", "2i", 0.4538, 0.9398, 0.8125], ["H", "2i", 0.4781, 0.9469, 0.3401], ["O", "2i", 0.0135, 0.2447, 0.86], ["O", "2i", 0.0389, 0.2407, 0.5641], ["O", "2i", 0.1766, 0.0329, 0.0598], ["O", "2i", 0.2669, 0.1656, 0.405], ["O", "2i", 0.3142, 0.7353, 0.4867], ["O", "2i", 0.3292, 0.8165, 0.6738], ["N", "2i", 0.0243, 0.205, 0.9895], ["N", "2i", 0.0905, 0.1998, 0.4486], ["N", "2i", 0.1625, 0.0154, 0.2015], ["N", "2i", 0.2351, 0.7861, 0.5939], ["N", "2i", 0.2922, 0.4393, 0.0657], ["N", "2i", 0.307, 0.4582, 0.8344], ["N", "2i", 0.3183, 0.5053, 0.3291], ["N", "2i", 0.4229, 0.2861, 0.0429], ["N", "2i", 0.4223, 0.0666, 0.7427], ["N", "2i", 0.4311, 0.2977, 0.9056]], "relaxed_in": "r²SCAN+rVV10", "starting_structure": "a measured one from the Crystallography Open Database"}, "ground_state": {"method": "r²SCAN+rVV10", "program": "dft", "energy_above_hull_meV_per_atom": 534, "magnetic_order": "none"}, "notes_on_the_results": {"notes": ["Every transition is moved up by 0.83 eV, which makes the least direct gap 3.24 eV, as in HSE06. That is also its band gap.", "The transition across r²SCAN+rVV10's least direct gap, at the zone-boundary point k = (0.5, 0, 0), is forbidden or nearly so: its Kane energy 2|p|²/m is under 0.01 eV. The first transition at that point whose mean Kane energy is 1 eV or more lies 0.69 eV higher.", "Some polarisation reaches 1 per μm at 3.28 eV, and at 4.21 eV all of them do, a spread of 0.92 eV. The first polarisation lies at 10° from a and the last at 15° from b, 61° apart. In between, the strongest absorption falls back to 0.82 per μm, at 3.42 eV.", "Up to 10 eV, the mean ε₂, smoothed by 0.1 eV, has 5 peaks, of which the lowest in energy and the most prominent are 3.8 at 3.9 eV, 2.7 at 4.3 eV, 3.6 at 5.4 eV and 2.5 at 7.3 eV.", "The remaining notes are on the crystal's structure and ground state.", "Another structure of this formula, in space group P2_1/c, made of separate C₄H₄O₄N₁₀ and H₂O groups, lies 147 meV per atom below the crystal."]}, "run_times": {"this_property": ["HSE06 single point with band energies (56 atoms, 18 k-points, bands at 7 k-points): 32 s on 32 vCPUs (Intel Xeon).", "r²SCAN+rVV10 single point with independent-particle optics (56 atoms, 40 k-points, 242 bands, k·p interpolation between the k-points): 45 s on 16 vCPUs (AMD EPYC).", "r²SCAN+rVV10 single point with independent-particle optics (56 atoms, 40 k-points, 1 k-point for the optics, 72 empty bands): 33 s on 16 vCPUs (AMD EPYC).", "Together these used 38 vCPU-minutes."]}}